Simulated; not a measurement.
{"formula": "LaAlH6", "space_group": "R-3m", "property": "Bader charges", "method": {"name": "r²SCAN, with Bader's analysis of the density", "program": "our DFT code", "known_error": "In our tests on over 100 crystals, our DFT code's and VASP's mean charges of an element differed by 0.01 e in the median, and by about 0.3 e at most, in perchlorates, where our DFT code's match a calculation with all the electrons."}, "notes": ["A Bader charge is not an oxidation state: in a salt it's usually smaller, and in an alloy it also counts how the atoms share the space.", "Our own script averages the atoms' charges, and gives any maximum of the density on a bond between two like atoms of a non-metal or metalloid to those atoms.", "The remaining notes are on the crystal's structure and ground state.", "The gap in r²SCAN is typically 20 to 30% too narrow, by our tests."], "structure": {"cell": {"a": 6.522, "c": 6.298}, "sites": [["La", "3a", 0, 0, 0], ["Al", "3b", 0, 0, 0.5], ["H", "18h", 0.1175, 0.8825, 0.6741]], "relaxed_in": "r²SCAN", "starting_structure": "a calculated one from the Materials Project"}, "values": {"mean_charges_e": {"La": 1.91, "Al": 2.36, "H": -0.71}, "mean_basin_volumes_Å3": {"La": 19.8, "Al": 4.5, "H": 8.8}}, "ground_state": {"method": "r²SCAN", "program": "our DFT code", "energy_above_hull_meV_per_atom": 0, "magnetic_order": "none"}, "run_times": {"this_property": ["Our DFT code, r²SCAN single point with Bader charges (8 atoms, 540 k-points): 7 s on 4 vCPUs (AMD EPYC)."]}}